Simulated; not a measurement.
{"formula": "NaBe4SbO7", "space_group": "P6_3mc", "property": "band gap", "method": {"name": "HSE06, without phonons or spin–orbit coupling, but for the values that name the coupling", "program": "dft"}, "notes": ["The change that spin–orbit coupling makes to the gap is from HSE06 made self-consistent with it."], "structure": {"cell": {"a": 5.434, "c": 8.86}, "sites": [["Na", "2b", "1/3", "2/3", 0], ["Be", "2a", 0, 0, 0.0646], ["Be", "6c", 0.1657, 0.8343, 0.3125], ["Sb", "2b", "1/3", "2/3", 0.6254], ["O", "2a", 0, 0, 0.2504], ["O", "6c", 0.1614, 0.8386, 0.4972], ["O", "6c", 0.4954, 0.5046, 0.2544]], "relaxed_in": "r²SCAN", "starting_structure": "a measured one from the Crystallography Open Database"}, "values": {"band_gap_eV": 5.71, "gap_type": "direct", "valence_top_at": "Γ", "conduction_bottom_at": "Γ", "least_direct_gap_eV": 5.71, "band_gap_with_spin_orbit_eV": 5.72, "least_direct_gap_with_spin_orbit_eV": 5.72}, "ground_state": {"method": "r²SCAN", "program": "dft", "energy_above_hull_meV_per_atom": 0, "band_gap_eV": 4.57, "band_gap_with_spin_orbit_eV": 4.58, "magnetic_order": "none"}, "notes_on_the_results": {"on_the_method": {"known_error": "In our tests on crystals other than halides to which it gave 4 to 6 eV, HSE06 missed 14 measured band gaps by 0.4 eV on average, nearly always too narrow, and 28 edges of absorption by as much, either way."}}, "run_times": {"this_property": ["HSE06 single point with band energies (26 atoms, 48 k-points, bands at 4 k-points): 38 s on 16 vCPUs (AMD EPYC).", "HSE06 single point (26 atoms, 18 k-points): 14 s on 16 vCPUs (AMD EPYC).", "HSE06+SOC single point (26 atoms, 18 k-points): 87 s on 16 vCPUs (AMD EPYC).", "Together these used 37 vCPU-minutes."]}}